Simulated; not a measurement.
{"formula": "Ni4Pt5", "space_group": "P1", "property": "Bader charges", "method": {"name": "r²SCAN, with Bader's analysis of the density", "program": "our DFT code", "known_error": "In our tests on over 100 crystals, our DFT code's and VASP's mean charges of an element differed by 0.01 e in the median, and by about 0.3 e at most, in perchlorates, where our DFT code's match a calculation with all the electrons."}, "notes": ["Sites are numbered by element in the order of the structure's list, and are given only where an element's atoms differ by 0.05 e or more.", "A Bader charge is not an oxidation state: in a salt it's usually smaller, and in an alloy it also counts how the atoms share the space.", "Our own script averages the atoms' charges, and gives any maximum of the density on a bond between two like atoms of a non-metal or metalloid to those atoms.", "Electrons between the atoms, as in an electride, count as an atom's unless the density has a maximum there.", "The values leave out spin–orbit coupling.", "The remaining notes are on the crystal's structure and ground state.", "r²SCAN can give a metal moments that are too large, or that the real one lacks, and can choose the wrong order."], "values": {"mean_charges_e": {"Ni": 0.37, "Pt": -0.3}, "charges_of_unlike_sites_e": {"Pt1": -0.31, "Pt2": -0.37, "Pt3": -0.27, "Pt4": -0.27, "Pt5": -0.27}, "mean_basin_volumes_Å3": {"Ni": 10.5, "Pt": 16.0}}, "structure": {"cell": {"a": 4.649, "b": 4.634, "c": 5.968, "alpha": 83.37, "beta": 74.97, "gamma": 80.35}, "sites": [["Ni", "1a", 0, 0, 0], ["Ni", "1a", 0.1154, 0.2177, 0.569], ["Ni", "1a", 0.5708, 0.1072, 0.7828], ["Ni", "1a", 0.7875, 0.5376, 0.8914], ["Pt", "1a", 0.2304, 0.4307, 0.1026], ["Pt", "1a", 0.3329, 0.678, 0.6817], ["Pt", "1a", 0.4563, 0.8808, 0.216], ["Pt", "1a", 0.6771, 0.3212, 0.3374], ["Pt", "1a", 0.8941, 0.7697, 0.4661]], "relaxed_in": "r²SCAN", "starting_structure": "a calculated one from the Alexandria database"}, "ground_state": {"method": "r²SCAN", "program": "our DFT code", "energy_above_hull_meV_per_atom": 55, "magnetic_order": "ferromagnetic"}, "notes_on_the_results": {"notes": ["The remaining notes are on the crystal's structure and ground state.", "Another structure of this formula, one from Alexandria in space group C2/m, lies 16 meV per atom below the crystal."]}, "run_times": {"this_property": ["Our DFT code, r²SCAN single point with Bader charges (9 atoms, 792 k-points, spin-polarised): 5.0 min on 16 vCPUs (AMD EPYC)."]}}